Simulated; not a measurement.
{"formula": "HfCr2", "space_group": "Cmcm", "property": "electric field gradients and quadrupole couplings", "method": {"name": "r²SCAN", "program": "dft", "known_error": "In our tests on 74 crystals, none a known magnet or with a U, 83 quadrupole couplings lay typically 10% from the measured ones, but small ones can be far off, and in four salts with nearly degenerate d orbitals Fe's Mössbauer splittings were mostly 1.6 to 3 times too large."}, "notes": ["The gradients are for atoms at rest. Vzz is the tensor's principal value of largest size. A coupling is the size of eQVzz/h, for the isotope's tabulated quadrupole moment Q (Stone, IAEA, INDC(NDS)-0833, 2021). A site's number counts its element's sites in the structure's order.", "Spin–orbit coupling is left out, which can move the gradients at and beside Hf. In our tests it moved some heavy elements' by next to nothing, and Bi's in Bi₂Se₃ by over half.", "The gradients are those of the magnetic state, whose order, uneven filling of the orbitals or slight distortion can give a site a gradient or an asymmetry that the structure's symmetry forbids. Where it makes a site's atoms differ, the largest is given. An NQR line leaves out the hyperfine field of that order, which would split it.", "The remaining notes are on the crystal's structure and ground state.", "r²SCAN puts the magnetic metals Cr, Fe and Co too low in energy beside many of their compounds, so one that has been made can seem unstable, most of all where that element is among its competing phases.", "r²SCAN can give a metal moments that are too large, or that the real one lacks, and can choose the wrong order."], "caution": "Some of these results are doubtful; see the notes after them.", "structure": {"cell": {"a": 5.241, "b": 8.635, "c": 16.711}, "sites": [["Hf", "8f", 0, 0.1489, 0.1561], ["Hf", "8f", 0, 0.4872, 0.0936], ["Cr", "4a", 0, 0, 0], ["Cr", "4c", 0, 0.6384, 0.25], ["Cr", "8d", 0.25, 0.25, 0], ["Cr", "8f", 0, 0.1833, 0.6248], ["Cr", "8g", 0.2486, 0.3959, 0.25]], "relaxed_in": "r²SCAN", "starting_structure": "a calculated one from the Materials Project"}, "values": {"sites": {"Hf1": {"Vzz_1e21_V_per_m2": -1.52, "asymmetry": 0.97, "isotope": "177Hf", "quadrupole_coupling_size_MHz": 124, "highest_NQR_line_MHz": 23.9}, "Hf2": {"Vzz_1e21_V_per_m2": 1.51, "asymmetry": 0.75, "isotope": "177Hf", "quadrupole_coupling_size_MHz": 123, "highest_NQR_line_MHz": 24.7}, "Cr1": {"Vzz_1e21_V_per_m2": -2.11, "asymmetry": 0.34, "Vzz_axis": "towards a neighbouring Cr", "isotope": "53Cr", "quadrupole_coupling_size_MHz": 7.67, "highest_NQR_line_MHz": 3.91}, "Cr2": {"Vzz_1e21_V_per_m2": 1.21, "asymmetry": 0.78, "Vzz_axis": "along b", "isotope": "53Cr", "quadrupole_coupling_size_MHz": 4.39, "highest_NQR_line_MHz": 2.41}, "Cr3": {"Vzz_1e21_V_per_m2": -2.2, "asymmetry": 0.33, "Vzz_axis": "towards a neighbouring Cr", "isotope": "53Cr", "quadrupole_coupling_size_MHz": 7.99, "highest_NQR_line_MHz": 4.07}, "Cr4": {"Vzz_1e21_V_per_m2": -1.84, "asymmetry": 0.69, "Vzz_axis": "at 38° to its shortest bond (to Cr)", "isotope": "53Cr", "quadrupole_coupling_size_MHz": 6.69, "highest_NQR_line_MHz": 3.6}, "Cr5": {"Vzz_1e21_V_per_m2": -1.87, "asymmetry": 0.4, "Vzz_axis": "towards a neighbouring Cr", "isotope": "53Cr", "quadrupole_coupling_size_MHz": 6.77, "highest_NQR_line_MHz": 3.48}}}, "ground_state": {"method": "r²SCAN", "program": "dft", "energy_above_hull_meV_per_atom": 99, "magnetic_order": "ferrimagnetic"}, "notes_on_the_results": {"notes": ["By Löwdin's projections, Cr1's d orbitals hold 5.12 electrons, and dxy + dx²−y² − (dxz + dyz)/2 − dz² is −0.04, with z along the axis of Vzz; Cr3's d orbitals hold 5.12 electrons, and dxy + dx²−y² − (dxz + dyz)/2 − dz² is −0.04, with z along the axis of Vzz; Cr5's d orbitals hold 5.10 electrons, and dxy + dx²−y² − (dxz + dyz)/2 − dz² is −0.01, with z along the axis of Vzz. These counts move charge from anions to cations, so they compare only between sites with like neighbours, and to about 0.03 electron. A positive imbalance makes Vzz more positive, but uneven p orbitals, which aren't counted, often outweigh it.", "At Hf1 and Hf2, a coarser mesh of k-points may change the gradient by up to a quarter, or by 0.04 × 10²¹ V/m² where it is small.", "Where the asymmetry is near 1, Vzz's sign and axis say little.", "The remaining notes are on the crystal's structure and ground state.", "The crystal's relaxation began in space group P6_3/mmc with 24 atoms in the primitive cell, and didn't keep that symmetry.", "Another structure of this formula, one from the Materials Project in space group Fd-3m, lies 14 meV per atom below the crystal."]}, "run_times": {"this_property": ["r²SCAN single point with electric field gradients, 2 runs (24 atoms, spin-polarised): 2.1 min (300 k-points) and 7.4 min (588 k-points) on 16 vCPUs.", "r²SCAN single point (24 atoms, 300 k-points, spin-polarised): 5.8 min on 16 vCPUs (Intel Xeon).", "Together these used 4.1 vCPU-hours."]}}